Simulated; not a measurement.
{"formula": "Sc6P2S", "space_group": "P2_1/c", "property": "Bader charges", "method": {"name": "r²SCAN, with Bader's analysis of the density", "program": "our DFT code", "known_error": "In our tests on over 100 crystals, our DFT code's and VASP's mean charges of an element differed by 0.01 e in the median, and by about 0.3 e at most, in perchlorates, where our DFT code's match a calculation with all the electrons."}, "notes": ["Sites are numbered by element in the order of the structure's list, and are given only where an element's atoms differ by 0.05 e or more.", "A Bader charge is not an oxidation state: in a salt it's usually smaller, and in an alloy it also counts how the atoms share the space.", "Our own script averages the atoms' charges, and gives any maximum of the density on a bond between two like atoms of a non-metal or metalloid to those atoms.", "Electrons between the atoms, as in an electride, count as an atom's unless the density has a maximum there."], "values": {"mean_charges_e": {"Sc": 1.02, "P": -2.2, "S": -1.73}, "charges_of_unlike_sites_e": {"Sc1": 0.82, "Sc2": 1.19, "Sc3": 1.05}, "mean_basin_volumes_Å3": {"Sc": 16.2, "P": 29.4, "S": 23.4}}, "structure": {"cell": {"a": 6.021, "b": 6.821, "c": 10.447, "beta": 123.1}, "sites": [["Sc", "4e", 0.0931, 0.0398, 0.2612], ["Sc", "4e", 0.2149, 0.6662, 0.0606], ["Sc", "4e", 0.4068, 0.1879, 0.0596], ["P", "4e", 0.3227, 0.1262, 0.7641], ["S", "2a", 0, 0, 0]], "relaxed_in": "r²SCAN", "starting_structure": "a calculated one from the Alexandria database"}, "ground_state": {"method": "r²SCAN", "program": "our DFT code", "energy_above_hull_meV_per_atom": 44, "magnetic_order": "none"}, "run_times": {"this_property": ["Our DFT code, r²SCAN single point with Bader charges (18 atoms, 252 k-points): 37 s on 16 vCPUs (AMD EPYC)."]}}